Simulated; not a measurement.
{"step": "SiCl2F* → SiClF* + Cl*", "face": "hexagonal MoSi₂(10-11)", "about": "Part of a network of reactions for the thermal atomic layer deposition of MoSi2 on itself. The slab was cut from the crystal at rev-vdW-DF2's lattice (a = 4.612, c = 6.600 Å), and is 6.8 Å thick, with its lowest 45% of atoms held and Si outermost. In rev-vdW-DF2 it had the lowest surface energy, by only 0.7%, of 24 endings of 6 low-index faces that aren't polar, each in its smallest cell, at chemical potentials midway between those of the film's equilibria with its two neighbouring solids. In rev-vdW-DF2's tests of this slab with Cl, CO and an adatom, a finer k-mesh than the energies' moved an energy of adsorption by up to 0.02 eV (1.5%), a wider cell (where the site was the same) by 0.02 eV (1.3%), and more held layers by 0.03 eV (2.0%), where the percentages are of those energies' mean size. The solid MoSi2 of a cycle's reactions is the usual form, against which this one's static energy is +0.028 eV an atom in rev-vdW-DF2. The film is taken to be this form of the crystal, though it may grow in another, or be amorphous.", "method": "Plane-wave PAW DFT in our DFT code. rev-vdW-DF2 made the structures and vibrations, from starts that learned potentials proposed, and r²SCAN+rVV10, optB88-vdW and RPBE are single points on those structures. optB88-vdW is close kin to rev-vdW-DF2, so their agreement shows little, and RPBE has no dispersion, so it binds large fragments too weakly. A star marks what is adsorbed. Each fragment is alone in its cell on a clean face, where a film that grows is crowded and rough. Energies are electronic, with no zero-point energy unless they say so. The slab is Mo18Si42, with its lowest 27 atoms held, in a cell of 1.07 nm² by 22.5 Å, with a dipole correction. Its k-mesh is 2×2 shifted for structures and 3×3 for energies, which are extrapolated from a Gaussian smearing of 0.2 eV. Each energy had a search for lower electronic states. rev-vdW-DF2's also tested for a magnet, and the other methods have spin only where it found one. Wavenumbers are with the slab held still, so by the reduced mass the stretch of a bond to one of its atoms is too low, by up to about half where that atom is much the lighter. Reactants and products are each at their lowest found, and apart, from runs that aren't among those timed here. Atoms count as bonded within 1.22 times the sum of their covalent radii plus 0.1 Å, and hollows of different stacking aren't told apart.", "search": "The learned potential PET-MAD began 18 scans and 40 guesses with the bonds half made, and refined the lowest, which it also tried at 24 other places. Another learned potential climbed from 32 copies of the lowest tops. DFT tried 1 of the lowest paths, and a lower one may exist. Moves between sites and conformers are taken to be faster than the step. One calculator jumped between all these structures, which is the likely cause of any warning on its trajectory's energy.", "known_errors": ["Against 15 barriers of small molecules on Ru, Rh, Ir and NiAl, derived from measurements (three are those of functionals that match molecular beams, one of them RPBE), the mean absolute error was 0.41 eV (46% of the mean size) in rev-vdW-DF2, 0.50 (55%) in r²SCAN+rVV10, 0.35 (39%) in optB88-vdW and 0.16 (18%) in RPBE. On average rev-vdW-DF2 put the 7 from the gas 0.56 eV (77%) too low, the 5 splittings on the surface 0.29 eV (31%) too low and the 3 recombinations 0.28 eV (22%) too high. In rev-vdW-DF2, 29 differences between them of over 0.2 eV (0.87 on average) were 58% off, and 86% had the right sign. So rev-vdW-DF2 missed our pass mark (0.2 eV and 25%, with differences under 50% off and 85% right in sign). RPBE met it. Trends between faces are barely tested. No measured case had a halogen, a precursor or a large ligand, or was on Mo or a silicide.", "A random 162 steps were searched again on PET-MAD alone, about three times as hard and from another seed. In rev-vdW-DF2 its top was over 0.1 eV lower (about 14% of a typical barrier) in 24, and that much higher in 11. Only 10 of the lower ones were converged saddles that lead to the products, and those were at most 0.5 eV lower.", "As a test of the program alone, VASP made r²SCAN+rVV10 single points on the same structures for 1099 steps of smaller fragments without spin. Its barriers differed from our DFT code's by a mean 0.004 eV (0.6% of their mean size), and by at most 0.03."], "outcome": "The top is a saddle that was converged on DFT's forces, with a negative curvature along its mode. DFT relaxations from its two sides gave the structures before and after it. Those could stop at 0.05 eV/Å, so either may be a shelf and no true minimum.", "top_above_the_reactants_eV": {"rev-vdW-DF2": 0.08, "r²SCAN+rVV10": 0.1, "optB88-vdW": 0.1, "RPBE": 0.13, "range": "0.05 eV, 49% of their mean size (0.02 eV without RPBE)"}, "reaction_energy_eV": {"rev-vdW-DF2": -0.66, "r²SCAN+rVV10": -0.78, "optB88-vdW": -0.66, "RPBE": -0.54, "range": "0.24 eV, 36% of their mean size (0.12 eV without RPBE)", "signs": "agree"}, "rates": {"about": "By transition-state theory, at kT/h over the highest in free energy of the top and the two sides, with no tunnelling, diffusion or count of equivalent paths. Where two fragments meet, a constant is per site, and is to be multiplied by both coverages. The adsorbate's atoms vibrate harmonically on a rigid slab, with imaginary modes and those under 50 cm⁻¹ raised to that, which understates the entropy of what is loosely bound.", "°C": [200, 300, 400], "forward": {"rev-vdW-DF2_zero_point_change_to_the_top_eV": -0.01, "rev-vdW-DF2_prefactor_over_the_top_at_300_°C_per_s": "1.6e+12", "log10_rate_constant_per_s": {"rev-vdW-DF2": [11.5, 11.6, 11.7], "r²SCAN+rVV10": [11.2, 11.4, 11.6], "optB88-vdW": [11.2, 11.4, 11.6], "RPBE": [10.9, 11.2, 11.3], "range": [0.6, 0.4, 0.4], "range_without_RPBE": [0.3, 0.2, 0.1]}}, "backward": {"rev-vdW-DF2_zero_point_change_to_the_top_eV": -0.01, "rev-vdW-DF2_prefactor_over_the_top_at_300_°C_per_s": "3.5e+12", "log10_rate_constant_per_s": {"rev-vdW-DF2": [4.8, 6.2, 7.1], "r²SCAN+rVV10": [3.3, 4.9, 6.1], "optB88-vdW": [4.6, 6.0, 7.0], "RPBE": [5.5, 6.8, 7.6], "range": [2.2, 1.9, 1.5], "range_without_RPBE": [1.5, 1.3, 1.0]}}}, "in_rev-vdW-DF2": {"apart": {"SiCl2F*": "Si to 1 Mo", "Cl*": "Cl to 1 Mo and 1 Si", "SiClF*": "Si to 1 Mo and 1 Si"}, "along_the_path": {"before": {"eV_against_the_top_on_the_structures_mesh": -0.08, "parting_Si2–Cl3_Å": 2.13, "bonded": "Si to 1 Mo"}, "top": {"eV_against_the_top_on_the_structures_mesh": 0.0, "parting_Si2–Cl3_Å": 2.38, "bonded": "Si to 1 Mo and 1 Si; Cl to 1 Si"}, "after": {"eV_against_the_top_on_the_structures_mesh": -0.29, "parting_Si2–Cl3_Å": 3.7, "bonded": "Si to 1 Mo and 1 Si; Cl to 1 Si"}}, "at_the_top": {"bonds_to_the_slab_Å": {"Si2–Mo(s)": [2.51], "Si2–Si(s)": [2.81], "Cl3–Si(s)": [2.44]}, "own_bonds_Å": {"F1–Si2": 1.64, "Si2–Cl3": 2.38, "Si2–Cl4": 2.08}, "bader_charge_e": -0.54, "bader_charges_e": {"F1": -0.87, "Si2": 1.71, "Cl3": -0.65, "Cl4": -0.73}, "work_function_eV": {"clean": 5.07, "with_it": 5.41}, "d_band_centre_of_the_bonded_atoms_when_clean_eV": -0.1, "largest_move_of_a_slab_atom_Å": 0.28, "wavenumbers_cm-1": "24 61 70 97 121 160 178 208 264 311 508 748", "structure_Å": "F1 0.00 0.00 1.96; Si2 -1.48 0.05 1.25; Cl3 -1.73 -2.29 1.66; Cl4 -2.57 0.77 2.87; Mo(s) -1.60 0.85 -1.12; Si(s) -3.92 -0.50 -0.02; Si(s) -2.29 -3.17 -0.55"}}, "doubts": ["Some of these results are doubtful; see the notes after them."], "notes_on_the_results": {"doubts": ["On a rigid slab the saddle has no imaginary mode, so its lowest one is left out of the rates."]}, "run_times": ["a search for a fragment's poses with the learned potential PET-MAD (64 atoms): 383 s on 16 vCPUs (AMD EPYC).", "a search for a step's saddles with the learned potential PET-MAD (64 atoms): 1,484 s on 16 vCPUs (Intel Xeon).", "rev-vdW-DF2 search for a saddle and its ends in our DFT code, with the learned potential PET-MAD choosing the steps (64 atoms): 541 s on 16 vCPUs (Intel Xeon).", "rev-vdW-DF2 relaxation of a slab in our DFT code (60 atoms): 35 s on 16 vCPUs (Intel Xeon).", "rev-vdW-DF2 single point on a slab in our DFT code, with a search for lower electronic states, 3 runs (60 to 64 atoms): 17 to 291 s each on 16 vCPUs (AMD EPYC, Intel Xeon).", "r²SCAN+rVV10 single point on a slab in our DFT code, with a search for lower electronic states, 2 runs (60 to 64 atoms): 61 to 123 s each on 16 vCPUs (AMD EPYC).", "optB88-vdW single point on a slab in our DFT code, with a search for lower electronic states, 2 runs (60 to 64 atoms): 28 to 101 s each on 16 vCPUs (AMD EPYC, Intel Xeon).", "RPBE single point on a slab in our DFT code, with a search for lower electronic states, 2 runs (60 to 64 atoms): 18 to 34 s each on 16 vCPUs (AMD EPYC, Intel Xeon).", "searches for saddles and their ends with a learned potential, and not DFT (64 atoms): 15 s on one shared H100.", "rev-vdW-DF2 force constants of an adsorbate by finite differences in our DFT code (64 atoms): 224 s on 16 vCPUs (AMD EPYC)."]}